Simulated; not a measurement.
{"formula": "W3MoTe2Se2S4", "space_group": "P3m1", "property": "Bader charges", "method": {"name": "r²SCAN+rVV10, with Bader's analysis of the density", "program": "our DFT code", "known_error": "In our tests on over 100 crystals, our DFT code's and VASP's mean charges of an element differed by 0.01 e in the median, and by about 0.3 e at most, in perchlorates, where our DFT code's match a calculation with all the electrons."}, "notes": ["Sites are numbered by element in the order of the structure's list, and are given only where an element's atoms differ by 0.05 e or more.", "A Bader charge is not an oxidation state: in a salt it's usually smaller, and in an alloy it also counts how the atoms share the space.", "Our own script averages the atoms' charges, and gives any maximum of the density on a bond between two like atoms of a non-metal or metalloid to those atoms.", "Electrons between the atoms, as in an electride, count as an atom's unless the density has a maximum there.", "The values leave out spin–orbit coupling."], "caution": "The crystal's structure or ground state is in some doubt; see the notes after the results.", "structure": {"cell": {"a": 3.287, "c": 26.172}, "sites": [["W", "1a", 0, 0, 0], ["W", "1a", 0, 0, 0.4989], ["W", "1b", "1/3", "2/3", 0.7422], ["Mo", "1b", "1/3", "2/3", 0.2565], ["Te", "1b", "1/3", "2/3", 0.0729], ["Te", "1b", "1/3", "2/3", 0.9272], ["Se", "1b", "1/3", "2/3", 0.4351], ["Se", "1b", "1/3", "2/3", 0.5627], ["S", "1a", 0, 0, 0.1983], ["S", "1a", 0, 0, 0.3145], ["S", "1a", 0, 0, 0.6839], ["S", "1a", 0, 0, 0.8005]], "relaxed_in": "r²SCAN+rVV10", "starting_structure": "a calculated one from the Alexandria database"}, "values": {"mean_charges_e": {"W": 1.1, "Mo": 1.35, "Te": -0.29, "Se": -0.58, "S": -0.73}, "charges_of_unlike_sites_e": {"W1": 0.64, "W2": 1.17, "W3": 1.49, "S1": -0.7, "S2": -0.69, "S3": -0.75, "S4": -0.77}, "mean_basin_volumes_Å3": {"W": 14.4, "Mo": 13.0, "Te": 26.7, "Se": 23.7, "S": 22.0}}, "ground_state": {"method": "r²SCAN+rVV10", "program": "our DFT code", "energy_above_hull_meV_per_atom": 94, "magnetic_order": "none"}, "notes_on_the_results": {"notes": ["The remaining notes are on the crystal's structure and ground state.", "Another structure of this formula, one from the Materials Project in space group P3m1 too but with its atoms arranged differently, lies 35 meV per atom below the crystal.", "The ground state's bands, in r²SCAN+rVV10, touch or overlap only slightly, and that functional can close a real gap."]}, "run_times": {"this_property": ["Our DFT code, r²SCAN+rVV10 single point with Bader charges (12 atoms, 450 k-points): 15 s on 16 vCPUs (AMD EPYC)."]}}